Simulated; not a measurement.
{"formula": "BiCuOSe", "space_group": "P4/nmm", "property": "point defect", "of": {"defect": "F on Se's site"}, "method": {"name": "r²SCAN supercell at one k-point, searched from several starting structures in PBEsol, corrected for its size, and set against HSE06's band edges", "program": "VASP 6.6.1, with our DFT code for the band edges and the permittivity, and pydefect 0.10.1 for the correction"}, "notes": ["Charges from +1 to −1 were calculated, in a supercell of 64 atoms whose images lie 11.1 Å apart. There, at one mean-value k-point, away from Γ, VASP relaxed nine defect structures with PBEsol, and then, with r²SCAN, the best at each charge that the defect held. A relaxation stops, often at its first step in the second functional, once it is predicted to gain under 4 meV more in the first or 8 meV in the second, and that gain is counted. One that runs out of steps may have up to 50 meV left. The size correction (after Kumagai and Oba) uses a static permittivity of 40 to 136 by axis.", "F₂ and O₂ are taken as no richer than at 1000 K and 1 bar, and all else is at 0 K.", "Only the nearest neighbours are listed, so longer bonds may be left out.", "The remaining notes are on the crystal's structure and ground state.", "The ground state's two gaps alone don't show whether spin–orbit coupling has inverted the bands.", "r²SCAN puts Cu's and Ag's filled d levels too high, so such a compound's gap is typically 0.6 to 1.1 eV too narrow, and can close.", "With spin–orbit coupling a gap in r²SCAN is usually too narrow, unless the bands are inverted, so it needn't be nearer the real one than the gap without."], "values": {"host_band_gap_eV": 1.13, "stable_charges": [1, 0], "transition_levels": [{"charges": "+1/0", "above_valence_band_eV": 1.13, "below_conduction_band_eV": 0.0, "kind": "shallow donor"}], "formation_energy_with_fermi_level_at_valence_band_top_eV": {"+1": 0.57, "0": 1.71, "-1": 2.89}, "formation_energy_with_fermi_level_in_mid_gap_eV": 1.14, "growth_for_these_energies": {"favours_the_defect": "most", "chemical_potentials_from_elements_at_0_K_eV": {"F": -3.42, "Se": -0.48}, "in_equilibrium_with": ["elemental Cu", "solid BiOF from the Materials Project"]}}, "structure": {"origin_choice": 2, "cell": {"a": 3.916, "c": 9.035}, "sites": [["Bi", "2c", 0.25, 0.25, 0.3612], ["Cu", "2a", 0.75, 0.25, 0], ["O", "2b", 0.75, 0.25, 0.5], ["Se", "2c", 0.25, 0.25, 0.8276]], "relaxed_in": "r²SCAN", "starting_structure": "a calculated one from the Materials Project"}, "ground_state": {"method": "r²SCAN", "program": "our DFT code", "energy_above_hull_meV_per_atom": 0, "magnetic_order": "none"}, "notes_on_the_results": {"notes": ["Aligned by the mean electrostatic potential, HSE06's valence-band top lies 0.55 eV below r²SCAN's, and its conduction-band bottom 0.05 eV above r²SCAN's, whose gap is 0.54 eV with the supercell's settings. These values leave out spin–orbit coupling, which narrows the ground state's gap by 0.35 eV. Unless it is said below, a deep level stays put while those edges move, so its depth changes by that edge's shift.", "The level (+1/0) is shallow: no deeper state of its electron was found by a search that began in PBEsol, and a hydrogen-like model with a calculated band mass of 0.3 free-electron masses binds it by under 0.01 eV. No negative state was found to be stable in the gap (though the crossing (+1/−1) lies only 0.03 eV inside the conduction band).", "At a charge of +1, it has 2 Bi at 2.45 to 2.51 Å and 3 O at 2.66 to 2.93 Å, where Se had 4 Cu at 2.50 Å (of which 4 Cu are now 3.31 to 3.99 Å away), and lies 0.9 Å off the site.", "At a charge of −1 it or the atoms near it can rearrange, but the best such structure that was found misses being stable by 0.05 eV where it comes nearest: it has 5 Bi at 2.49 to 3.02 Å and 4 O at 2.56 to 2.82 Å, where Se had 4 Cu at 2.50 Å (of which 4 Cu are now 3.13 to 3.39 Å away), and lies 1.2 Å off the site."], "on_the_method": {"known_error": "Twenty donors' levels were 0.15 eV from measured ones on average, but the seven deeper than 0.1 eV were 0.4 off and the worst 1.4; formation energies were 0.5 eV off for Schottky and Frenkel pairs, nearly all in halides, and a like calculation of neutral oxygen vacancies was 0.8 eV off."}}, "run_times": {"this_property": ["Our DFT code, r²SCAN single point (8 atoms, 64 k-points): 7 s on 4 vCPUs (Intel Xeon).", "Our DFT code, r²SCAN single point (8 atoms, 256 k-points): 6 s on 4 vCPUs (Intel Xeon).", "Our DFT code, HSE06 single point with band energies (8 atoms, 147 k-points, bands at 6 k-points): 1.7 min on 16 vCPUs (Intel Xeon).", "Our DFT code, r²SCAN single point with band energies (8 atoms, 128 k-points, bands at 4 k-points): 8 s on 4 vCPUs (Intel Xeon).", "Our DFT code, r²SCAN DFPT Γ-point phonons, permittivity and Born charges with their ground state (8 atoms, 256 k-points, 1,014-point k-mesh for the density and further k-points of its own for the field's response): 2.1 min on 4 vCPUs (AMD EPYC 9R45).", "Our DFT code, r²SCAN DFPT Γ-point phonons with their ground state (8 atoms, 1,152 k-points): 6 s on one H100 GPU.", "pydefect, finite-size charge corrections, 8 runs: 1 to 4 s each on 4 vCPUs (AMD EPYC), summing to 19 s.", "Its runs, timed or not, include those on the perfect crystal, and any on an element, but not those behind its hull of competing phases."]}}